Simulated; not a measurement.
{"formula": "VO2", "space_group": "C2/m", "property": "lattice thermal conductivity", "of": {"temperature_K": 300}, "method": {"name": "harmonic phonons by finite displacements in r²SCAN+U", "program": "Our DFT code for the forces and phonopy 4.13 for the interpolation, with our own scripts for the force constants and sums", "known_error": "In our tests of r²SCAN, 11 of 136 crystals with a measured structure had an imaginary mode, and in 7 crystals whose lowest mode was at 20i to 73i cm⁻¹, VASP's lay within 9 cm⁻¹ of it."}, "notes": ["Wavevectors q are in the reciprocal axes of the conventional cell.", "The remaining notes are on the crystal's structure and ground state.", "A crystal with this formula and space group has been made, but this one began from another, predicted structure, and needn't have the same arrangement of atoms.", "r²SCAN+U can choose the wrong magnetic order, or give one to a crystal that really has none.", "A U can give moments to a compound with one d electron that really has none, as it does the metal SrVO₃, and VO₂, whose ions really pair."], "caution": "Some of these results are doubtful; see the notes after them.", "structure": {"cell": {"a": 8.987, "b": 8.183, "c": 5.556, "beta": 93.97}, "sites": [["V", "2a", 0, 0, 0], ["V", "2d", 0, 0.5, 0.5], ["V", "8j", 0.2363, 0.1865, 0.2478], ["O", "4i", 0.1134, 0, 0.3063], ["O", "4i", 0.3839, 0, 0.2159], ["O", "8j", 0.1412, 0.1681, 0.9363], ["O", "8j", 0.1409, 0.3299, 0.4118]], "relaxed_in": "r²SCAN+U (U = 1 eV on V)", "starting_structure": "a calculated one from the Alexandria database"}, "values": {"conductivity_W_per_m_K": null}, "ground_state": {"method": "r²SCAN+U", "program": "our DFT code", "energy_above_hull_meV_per_atom": 74, "magnetic_order": "ferromagnetic"}, "notes_on_the_results": {"notes": ["No conductivity was calculated, since the Boltzmann equation needs every phonon to be real.", "There are imaginary modes at 6 of the 6 wavevectors that were calculated. The lowest calculated mode is 562i cm⁻¹ at the zone-boundary point q = (1, 0, 0). It has 99% of its kinetic energy on O. O moves furthest. So the crystal, as calculated, would distort at 0 K.", "In a magnet with a gap, an imaginary mode of over half the spectrum's highest frequency may mean that the electrons' calculated state is itself unstable, or nearly so, to another order of charges or orbitals. Its size may then be far off, and it needn't show that the real crystal distorts.", "The remaining notes are on the crystal's structure and ground state.", "The crystal lies 74 meV per atom above another structure of this formula, one from our own calculations in space group P2_1/c.", "Another structure of this formula, a measured one (COD 3000344) in space group P2_1/c, lies 66 meV per atom below the crystal."]}, "run_times": {"this_property": ["Our DFT code, r²SCAN+U single point, 139 runs (spin-polarised): from 28 s (18 atoms, 288 k-points) to 12 min (36 atoms, 144 k-points) on 16 vCPUs, summing to 12 h.", "Our DFT code, PBEsol+U single point, 4 runs (18 atoms, spin-polarised): from 8 s (30 k-points, light settings) to 19 s (48 k-points) on 4 vCPUs (Intel Xeon), summing to 54 s.", "Our DFT code, PBEsol+U single point (18 atoms, 256 k-points, spin-polarised): 21 s on 16 vCPUs (Intel Xeon).", "Our DFT code, PBEsol+U search for the lowest filling of the orbitals, 2 runs (18 atoms, 18 k-points, spin-polarised, light settings): 10 to 58 s each on 4 vCPUs (Intel Xeon).", "Our DFT code, PBEsol+U relaxation, 2 runs (18 atoms, spin-polarised): 14 s (180 k-points, 2 steps) and 20 s (96 k-points, 10 steps) on 16 vCPUs (Intel Xeon).", "Our DFT code, PBEsol+U single point with band energies, 3 runs (18 atoms, 180 k-points, spin-polarised): from 15 s (bands at 9 k-points) to 29 s (bands at 204 k-points) on 16 vCPUs (Intel Xeon), summing to 65 s.", "Our DFT code, PBEsol+U DFPT permittivity and Born charges with their ground state (18 atoms, 180 k-points, further k-points of its own for the field's response, spin-polarised): 10 min on 16 vCPUs (Intel Xeon).", "phonopy, phonon spectrum and thermal properties from given force constants (18 atoms): 6 s on 4 vCPUs (AMD EPYC).", "phonopy, phonon density of states from given force constants (18 atoms): 4 s on 4 vCPUs (AMD EPYC).", "Together these used 194 vCPU-hours."]}}